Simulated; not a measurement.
{"material": "Ge/AlP₀.₆₈₇₅Sb₀.₃₁₂₅ on Ge(110)", "family": "junctions between semiconductors of different families", "design": {"substrate": "Ge", "face": "110", "first": "Ge", "second": "AlP0.6875Sb0.3125"}, "junction": "Ge/AlP₀.₆₈₇₅Sb₀.₃₁₂₅ on Ge(110)", "substrate": "Ge", "face": "110", "method": "VASP. Each layer is strained to the substrate's lattice and relaxed in r²SCAN+rVV10. Its band edges are HSE06's, plus the shift that spin–orbit coupling gives the valence edge in r²SCAN. A superlattice of the two, relaxed in r²SCAN, lines them up. An alloy's conduction edge is the centre of its lowest unfolded valley. Its valence edge comes from the centre of its cell's three top levels, split again by the standard three-band formula, with its parents' calculated splitting under this strain and the cell's own strength of spin–orbit coupling.", "check_against_measurements": {"summary": "Against 14 measured junctions between families, the barrier for holes missed by 0.38 eV on average and by up to 0.75. Ten have germanium or its tin alloy as one side, six of them from one laboratory, and all ten steps came out too large in size. Only two join a III–V to a II–VI, and both came out about 0.2 eV too small. The other two, with silicon and copper chloride, came out 0.6 eV too small, and silicon-rich layers were left out of these rules after that was seen. Ten were measured on (001), where the offset depends on the interface's make-up, and all were calculated on (110). Barriers for electrons missed by 0.34 on average, their changes were no better than predicting none, and the gaps weren't scored.", "properties": {"barrier for holes": {"bar": "missed, with values 0.38 eV off on average against a bar of 0.34, though its error in a change is 0.17 where predicting no change has 0.49", "least_change_taken_as_resolved": "0.65 eV"}}, "failed": {"barrier for electrons": "an error in a change of 0.34 eV, against a bar of 0.17 and 0.33 for predicting no change"}}, "limits": "The atoms are at rest and the interfaces abrupt. Each layer is taken as coherent and uniform, whether or not it could be grown so. This method's gaps are mostly too small, by up to about 0.3 eV in cubic III–V compounds, 0.5 in cubic II–VI ones and 0.9 in ZnO, so it can close a narrow gap that is really open. Real interfaces between families mix and dope each other, which is left out. Against the centre of the top levels in cells of 256 atoms, in r²SCAN without spin–orbit coupling, an alloy's valence edge was mostly within 0.04 eV, but up to 0.12 too low in alloys of very unlike anions, whose highest, partly localised level lay up to 0.18 above it. The small cell also mixes the valleys, so the conduction edge can lie 0.3 eV above the cell's lowest level, and is then uncertain by about 0.1.", "definition": "A barrier is the step in energy that a carrier meets in passing from the first layer into the second, as the mean of the superlattice's two interfaces. For electrons it is the second layer's conduction edge less the first's, and for holes the first layer's valence edge less the second's.", "barriers_eV": {"HSE06": {"electrons": -0.182, "holes": 0.876}, "HSE06 with spin–orbit coupling": {"electrons": -0.182, "holes": 0.87}}, "alignment_as_calculated": "of type II, with electrons in the second layer and holes in the first, whose edges lie 0.53 eV apart (within the method's error of touching), though its smaller barrier is near enough to zero for the method's error to change the type", "first_layer": {"material": "Ge", "cell": "four atoms", "unstrained_a_by_Vegards_law_A": 5.65, "mean_strain_in_plane_percent": 0.0, "strain_along_growth_axis_percent": -0.0, "mean_tensile_stress_in_plane_GPa": -0.1, "mean_bond_lengths_A": {"Ge–Ge": 2.447}, "band_gap_eV": {"HSE06": 0.812, "HSE06 with spin–orbit coupling": 0.716}, "HSE06_valleys_above_conduction_edge_eV": {"L": [-0.0, -0.0, 0.0, 0.0], "Γ": [0.09], "Δ": [0.24, 0.24, 0.24], "X": [0.44, 0.44, 0.44]}, "r2SCAN_splitting_of_top_two_valence_bands_eV": 0.0, "structure_before_relaxing": {"cell_A": [[3.995, 0.0, 0.0], [0.0, 5.65, 0.0], [0.0, 0.0, 3.995]], "symbols": ["Ge", "Ge", "Ge", "Ge"], "positions_A": [[0.0, 0.0, 0.999], [0.0, 1.412, 2.996], [1.998, 2.825, 2.996], [1.998, 4.238, 0.999]]}, "structure_after_relaxing": {"cell_A": [[3.995, 0.0, 0.0], [0.0, 5.65, 0.0], [0.0, 0.0, 3.995]], "symbols": ["Ge", "Ge", "Ge", "Ge"], "positions_A": [[0.0, 0.0, 0.999], [0.0, 1.412, 2.996], [1.998, 2.825, 2.996], [1.998, 4.238, 0.999]]}}, "second_layer": {"material": "AlP0.6875Sb0.3125", "cell": "one special quasirandom structure of 32 atoms", "unstrained_a_by_Vegards_law_A": 5.683, "mean_strain_in_plane_percent": -0.58, "strain_along_growth_axis_percent": 0.24, "mean_tensile_stress_in_plane_GPa": -0.7, "mean_bond_lengths_A": {"Al–P": 2.393, "Al–Sb": 2.6}, "band_gap_eV": {"HSE06": 1.506, "HSE06 with spin–orbit coupling": 1.405}, "HSE06_valleys_above_conduction_edge_eV": {"X": [0.05, 0.05, 0.0], "Δ": [0.18, 0.18, 0.11], "L": [1.01, 1.0, 0.87, 0.92], "Γ": [1.35]}, "splitting_of_top_two_valence_bands_from_its_parents_under_this_strain_eV": 0.049, "small_cells_own_highest_level_above_the_valence_edge_eV": 0.119, "structure_before_relaxing": {"cell_A": [[7.99, 0.0, 0.0], [0.0, 11.3, 0.0], [0.0, 0.0, 8.065]], "symbols": ["Al", "P", "Al", "P", "Al", "Sb", "Al", "P", "Al", "P", "Al", "P", "Al", "P", "Al", "Sb", "Al", "P", "Al", "P", "Al", "P", "Al", "P", "Al", "P", "Al", "Sb", "Al", "Sb", "Al", "Sb"], "positions_A": [[0.0, 0.0, 1.008], [0.0, 1.412, 3.024], [1.998, 2.825, 3.024], [1.998, 4.238, 1.008], [0.0, 0.0, 5.041], [0.0, 1.412, 7.057], [1.998, 2.825, 7.057], [1.998, 4.238, 5.041], [0.0, 5.65, 1.008], [0.0, 7.062, 3.024], [1.998, 8.475, 3.024], [1.998, 9.888, 1.008], [0.0, 5.65, 5.041], [0.0, 7.062, 7.057], [1.998, 8.475, 7.057], [1.998, 9.888, 5.041], [3.995, 0.0, 1.008], [3.995, 1.412, 3.024], [5.993, 2.825, 3.024], [5.993, 4.238, 1.008], [3.995, 0.0, 5.041], [3.995, 1.412, 7.057], [5.993, 2.825, 7.057], [5.993, 4.238, 5.041], [3.995, 5.65, 1.008], [3.995, 7.062, 3.024], [5.993, 8.475, 3.024], [5.993, 9.888, 1.008], [3.995, 5.65, 5.041], [3.995, 7.062, 7.057], [5.993, 8.475, 7.057], [5.993, 9.888, 5.041]]}, "structure_after_relaxing": {"cell_A": [[7.99, 0.0, 0.0], [0.0, 11.3, 0.0], [0.0, 0.0, 8.056]], "symbols": ["Al", "P", "Al", "P", "Al", "Sb", "Al", "P", "Al", "P", "Al", "P", "Al", "P", "Al", "Sb", "Al", "P", "Al", "P", "Al", "P", "Al", "P", "Al", "P", "Al", "Sb", "Al", "Sb", "Al", "Sb"], "positions_A": [[0.141, 0.028, 1.182], [0.021, 1.563, 2.97], [1.992, 2.88, 3.015], [1.995, 4.232, 1.048], [-0.001, 0.174, 4.839], [0.009, 1.501, 7.074], [2.114, 3.013, 7.049], [1.996, 4.229, 4.988], [0.004, 5.574, 1.021], [0.028, 6.931, 3.001], [2.011, 8.322, 2.903], [2.009, 9.883, 1.08], [0.026, 5.6, 5.023], [0.052, 6.916, 7.075], [1.852, 8.484, 7.208], [2.005, 9.878, 5.004], [3.862, 0.132, 1.016], [3.973, 1.531, 2.997], [5.997, 2.853, 2.995], [5.994, 4.236, 1.05], [3.981, 0.27, 5.043], [3.965, 1.542, 7.084], [5.859, 2.985, 7.069], [5.994, 4.233, 4.99], [3.993, 5.498, 1.148], [3.96, 6.933, 2.994], [5.974, 8.18, 3.011], [5.983, 9.885, 1.058], [3.975, 5.525, 4.88], [3.974, 6.964, 7.06], [6.173, 8.344, 7.049], [5.973, 9.883, 4.977]]}}, "superlattice_before_relaxing": {"cell_A": [[7.99, 0.0, 0.0], [0.0, 11.3, 0.0], [0.0, 0.0, 32.093]], "symbols": ["Ge", "Ge", "Ge", "Ge", "Ge", "Ge", "Ge", "Ge", "Ge", "Ge", "Ge", "Ge", "Ge", "Ge", "Ge", "Ge", "Ge", "Ge", "Ge", "Ge", "Ge", "Ge", "Ge", "Ge", "Ge", "Ge", "Ge", "Ge", "Ge", "Ge", "Ge", "Ge", "Ge", "Ge", "Ge", "Ge", "Ge", "Ge", "Ge", "Ge", "Ge", "Ge", "Ge", "Ge", "Ge", "Ge", "Ge", "Ge", "Ge", "Ge", "Ge", "Ge", "Ge", "Ge", "Ge", "Ge", "Ge", "Ge", "Ge", "Ge", "Ge", "Ge", "Ge", "Ge", "Al", "P", "Al", "P", "Al", "Sb", "Al", "P", "Al", "P", "Al", "P", "Al", "P", "Al", "Sb", "Al", "P", "Al", "P", "Al", "P", "Al", "P", "Al", "P", "Al", "Sb", "Al", "Sb", "Al", "Sb", "Al", "P", "Al", "P", "Al", "Sb", "Al", "P", "Al", "P", "Al", "P", "Al", "P", "Al", "Sb", "Al", "P", "Al", "P", "Al", "P", "Al", "P", "Al", "P", "Al", "Sb", "Al", "Sb", "Al", "Sb"], "positions_A": [[7.99, 0.0, 0.999], [7.99, 1.412, 2.996], [1.998, 2.825, 2.996], [1.998, 4.238, 0.999], [7.99, 0.0, 4.994], [7.99, 1.412, 6.992], [1.998, 2.825, 6.992], [1.998, 4.238, 4.994], [7.99, 0.0, 8.989], [7.99, 1.412, 10.987], [1.998, 2.825, 10.987], [1.998, 4.238, 8.989], [7.99, 0.0, 12.984], [7.99, 1.412, 14.982], [1.998, 2.825, 14.982], [1.998, 4.238, 12.984], [7.99, 5.65, 0.999], [7.99, 7.062, 2.996], [1.998, 8.475, 2.996], [1.998, 9.888, 0.999], [7.99, 5.65, 4.994], [7.99, 7.062, 6.992], [1.998, 8.475, 6.992], [1.998, 9.888, 4.994], [7.99, 5.65, 8.989], [7.99, 7.062, 10.987], [1.998, 8.475, 10.987], [1.998, 9.888, 8.989], [7.99, 5.65, 12.984], [7.99, 7.062, 14.982], [1.998, 8.475, 14.982], [1.998, 9.888, 12.984], [3.995, 0.0, 0.999], [3.995, 1.412, 2.996], [5.993, 2.825, 2.996], [5.993, 4.238, 0.999], [3.995, 0.0, 4.994], [3.995, 1.412, 6.992], [5.993, 2.825, 6.992], [5.993, 4.238, 4.994], [3.995, 0.0, 8.989], [3.995, 1.412, 10.987], [5.993, 2.825, 10.987], [5.993, 4.238, 8.989], [3.995, 0.0, 12.984], [3.995, 1.412, 14.982], [5.993, 2.825, 14.982], [5.993, 4.238, 12.984], [3.995, 5.65, 0.999], [3.995, 7.062, 2.996], [5.993, 8.475, 2.996], [5.993, 9.888, 0.999], [3.995, 5.65, 4.994], [3.995, 7.062, 6.992], [5.993, 8.475, 6.992], [5.993, 9.888, 4.994], [3.995, 5.65, 8.989], [3.995, 7.062, 10.987], [5.993, 8.475, 10.987], [5.993, 9.888, 8.989], [3.995, 5.65, 12.984], [3.995, 7.062, 14.982], [5.993, 8.475, 14.982], [5.993, 9.888, 12.984], [0.141, 0.028, 17.163], [0.021, 1.563, 18.95], [1.992, 2.88, 18.995], [1.995, 4.232, 17.029], [7.989, 0.174, 20.82], [0.009, 1.501, 23.055], [2.114, 3.013, 23.029], [1.996, 4.229, 20.969], [0.004, 5.574, 17.002], [0.028, 6.931, 18.982], [2.011, 8.322, 18.884], [2.009, 9.883, 17.06], [0.026, 5.6, 21.004], [0.052, 6.916, 23.055], [1.852, 8.484, 23.189], [2.005, 9.878, 20.985], [3.862, 0.132, 16.997], [3.973, 1.531, 18.978], [5.997, 2.853, 18.976], [5.994, 4.236, 17.03], [3.981, 0.27, 21.023], [3.965, 1.542, 23.064], [5.859, 2.985, 23.05], [5.994, 4.233, 20.971], [3.993, 5.498, 17.129], [3.96, 6.933, 18.975], [5.974, 8.18, 18.991], [5.983, 9.885, 17.038], [3.975, 5.525, 20.86], [3.974, 6.964, 23.041], [6.173, 8.344, 23.03], [5.973, 9.883, 20.957], [0.141, 0.028, 25.219], [0.021, 1.563, 27.007], [1.992, 2.88, 27.052], [1.995, 4.232, 25.085], [7.989, 0.174, 28.876], [0.009, 1.501, 31.111], [2.114, 3.013, 31.086], [1.996, 4.229, 29.025], [0.004, 5.574, 25.058], [0.028, 6.931, 27.038], [2.011, 8.322, 26.94], [2.009, 9.883, 25.117], [0.026, 5.6, 29.06], [0.052, 6.916, 31.112], [1.852, 8.484, 31.245], [2.005, 9.878, 29.041], [3.862, 0.132, 25.053], [3.973, 1.531, 27.034], [5.997, 2.853, 27.032], [5.994, 4.236, 25.087], [3.981, 0.27, 29.08], [3.965, 1.542, 31.121], [5.859, 2.985, 31.106], [5.994, 4.233, 29.027], [3.993, 5.498, 25.185], [3.96, 6.933, 27.031], [5.974, 8.18, 27.048], [5.983, 9.885, 25.095], [3.975, 5.525, 28.917], [3.974, 6.964, 31.097], [6.173, 8.344, 31.086], [5.973, 9.883, 29.014]]}, "superlattice_after_relaxing": {"cell_A": [[7.99, 0.0, 0.0], [0.0, 11.3, 0.0], [0.0, 0.0, 32.093]], "symbols": ["Ge", "Ge", "Ge", "Ge", "Ge", "Ge", "Ge", "Ge", "Ge", "Ge", "Ge", "Ge", "Ge", "Ge", "Ge", "Ge", "Ge", "Ge", "Ge", "Ge", "Ge", "Ge", "Ge", "Ge", "Ge", "Ge", "Ge", "Ge", "Ge", "Ge", "Ge", "Ge", "Ge", "Ge", "Ge", "Ge", "Ge", "Ge", "Ge", "Ge", "Ge", "Ge", "Ge", "Ge", "Ge", "Ge", "Ge", "Ge", "Ge", "Ge", "Ge", "Ge", "Ge", "Ge", "Ge", "Ge", "Ge", "Ge", "Ge", "Ge", "Ge", "Ge", "Ge", "Ge", "Al", "P", "Al", "P", "Al", "Sb", "Al", "P", "Al", "P", "Al", "P", "Al", "P", "Al", "Sb", "Al", "P", "Al", "P", "Al", "P", "Al", "P", "Al", "P", "Al", "Sb", "Al", "Sb", "Al", "Sb", "Al", "P", "Al", "P", "Al", "Sb", "Al", "P", "Al", "P", "Al", "P", "Al", "P", "Al", "Sb", "Al", "P", "Al", "P", "Al", "P", "Al", "P", "Al", "P", "Al", "Sb", "Al", "Sb", "Al", "Sb"], "positions_A": [[7.988, 0.017, 1.153], [7.99, 1.503, 3.072], [1.989, 2.906, 3.006], [2.016, 4.269, 0.983], [7.99, 0.088, 5.056], [7.991, 1.511, 7.037], [1.995, 2.925, 7.019], [1.999, 4.323, 5.007], [7.988, 0.09, 9.024], [7.985, 1.495, 11.021], [1.996, 2.897, 11.027], [1.997, 4.323, 9.03], [7.989, 0.104, 13.026], [8.022, 1.447, 15.068], [1.995, 2.898, 14.993], [1.998, 4.333, 13.007], [7.991, 5.671, 0.992], [7.989, 7.181, 2.956], [2.006, 8.598, 3.037], [1.981, 9.924, 0.983], [7.991, 5.744, 4.965], [7.991, 7.144, 6.99], [1.999, 8.562, 7.039], [1.996, 9.98, 5.047], [7.991, 5.74, 9.007], [7.984, 7.153, 11.012], [1.998, 8.564, 11.045], [1.996, 9.976, 9.039], [8.001, 5.744, 13.019], [8.006, 7.058, 15.08], [1.999, 8.526, 15.014], [1.996, 9.99, 13.044], [3.997, 0.061, 0.924], [3.996, 1.497, 2.948], [6.002, 2.909, 3.004], [5.974, 4.27, 0.974], [3.995, 0.092, 4.98], [3.993, 1.51, 6.992], [5.994, 2.924, 7.026], [5.99, 4.324, 5.01], [3.995, 0.094, 9.004], [3.999, 1.492, 11.024], [5.993, 2.915, 11.053], [5.991, 4.326, 9.04], [3.996, 0.106, 13.05], [3.962, 1.448, 15.113], [5.994, 2.842, 15.053], [5.992, 4.327, 13.069], [3.995, 5.643, 1.218], [3.994, 7.187, 3.083], [5.982, 8.597, 3.047], [6.008, 9.922, 1.004], [3.993, 5.739, 5.043], [3.993, 7.145, 7.037], [5.99, 8.556, 7.021], [5.993, 9.981, 5.044], [3.993, 5.737, 9.029], [3.999, 7.153, 11.013], [5.99, 8.575, 10.989], [5.992, 9.979, 9.0], [3.984, 5.742, 13.001], [3.979, 7.06, 15.043], [5.993, 8.424, 14.844], [5.993, 9.982, 12.979], [0.156, 0.004, 17.051], [0.023, 1.493, 18.896], [1.999, 2.811, 18.982], [2.0, 4.182, 17.007], [7.993, 0.098, 20.764], [0.008, 1.407, 23.013], [2.112, 2.922, 23.003], [1.996, 4.152, 20.956], [0.001, 5.52, 17.043], [0.029, 6.831, 19.034], [2.004, 8.209, 18.85], [2.002, 9.791, 17.051], [0.025, 5.512, 21.027], [0.051, 6.846, 23.049], [1.85, 8.408, 23.138], [2.007, 9.799, 20.93], [3.846, 0.017, 17.135], [3.974, 1.467, 19.046], [5.993, 2.782, 18.974], [5.991, 4.177, 17.029], [3.982, 0.188, 21.049], [3.966, 1.459, 23.068], [5.86, 2.895, 23.019], [5.995, 4.156, 20.961], [3.995, 5.51, 16.968], [3.961, 6.826, 18.92], [5.981, 8.067, 18.952], [5.994, 9.818, 17.028], [3.976, 5.442, 20.828], [3.978, 6.894, 23.002], [6.176, 8.275, 22.994], [5.975, 9.805, 20.902], [0.141, -0.056, 25.185], [0.025, 1.478, 26.977], [1.995, 2.802, 27.0], [1.995, 4.157, 25.042], [7.988, 0.076, 28.844], [-0.004, 1.459, 31.064], [2.148, 2.922, 31.013], [1.995, 4.15, 28.967], [0.003, 5.495, 25.032], [0.031, 6.85, 27.002], [2.011, 8.237, 26.878], [2.008, 9.801, 25.062], [0.012, 5.514, 29.009], [0.002, 6.89, 31.027], [1.828, 8.389, 31.164], [2.008, 9.788, 28.965], [3.861, 0.042, 25.029], [3.972, 1.451, 26.985], [5.997, 2.764, 26.959], [5.995, 4.159, 25.035], [3.99, 0.163, 29.002], [3.999, 1.445, 31.014], [5.841, 2.937, 30.989], [5.994, 4.153, 28.921], [3.995, 5.422, 25.148], [3.96, 6.85, 27.006], [5.977, 8.093, 27.037], [5.984, 9.799, 25.079], [3.983, 5.441, 28.896], [4.002, 6.95, 31.067], [6.172, 8.389, 31.201], [5.977, 9.785, 29.017]]}, "run_times": ["r²SCAN+rVV10 relaxation of a strained layer in VASP, 2 runs (4 to 32 atoms): 65 to 1,284 s each on 16 vCPUs (AMD EPYC, Intel Xeon).", "r²SCAN and HSE06 levels of a strained layer in VASP, 2 runs (4 to 32 atoms): 246 to 550 s each on 16 vCPUs (AMD EPYC, Intel Xeon).", "r²SCAN levels of a strained layer, without and with spin–orbit coupling, in VASP, 2 runs (4 to 32 atoms): 62 to 483 s each on 16 vCPUs (AMD EPYC, Intel Xeon).", "r²SCAN relaxation of the superlattice in VASP, 2 runs (128 atoms): 4,528 to 4,558 s each on 60 vCPUs (AMD EPYC)."]}